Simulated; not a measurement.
{"formula": "CsTcHCl6", "space_group": "Cm", "property": "electric field gradients and quadrupole couplings", "method": {"name": "r²SCAN+rVV10", "program": "dft", "known_error": "In our tests on 74 crystals, none a known magnet or with a U, 83 quadrupole couplings lay typically 10% from the measured ones, but small ones can be far off, and in four salts with nearly degenerate d orbitals Fe's Mössbauer splittings were mostly 1.6 to 3 times too large."}, "notes": ["The gradients are for atoms at rest. Vzz is the tensor's principal value of largest size. A coupling is the size of eQVzz/h, for the isotope's tabulated quadrupole moment Q (Stone, IAEA, INDC(NDS)-0833, 2021). A site's number counts its element's sites in the structure's order.", "The gradients are those of the magnetic state, whose order, uneven filling of the orbitals or slight distortion can give a site a gradient or an asymmetry that the structure's symmetry forbids. Where it makes a site's atoms differ, the largest is given. An NQR line leaves out the hyperfine field of that order, which would split it.", "Our tests had no ²H.", "The remaining notes are on the crystal's structure and ground state.", "Without a U, the gap in r²SCAN+rVV10 of a compound with moments on an open d shell can be several times too narrow.", "r²SCAN+rVV10 can choose the wrong magnetic order, or give one to a crystal that really has none."], "caution": "Some of these results are doubtful; see the notes after them.", "structure": {"cell": {"a": 11.498, "b": 7.235, "c": 6.109, "beta": 100.69}, "sites": [["Cs", "2a", 0, 0, 0], ["Tc", "2a", 0.4038, 0, 0.3344], ["H", "2a", 0.3895, 0, 0.8192], ["Cl", "2a", 0.2918, 0, 0.6398], ["Cl", "2a", 0.5104, 0, 0.0382], ["Cl", "4b", 0.0283, 0.2706, 0.5173], ["Cl", "4b", 0.2749, 0.2281, 0.1577]], "relaxed_in": "r²SCAN+rVV10", "starting_structure": "a calculated one from the Alexandria database"}, "values": {"sites": {"Cs": {"Vzz_1e21_V_per_m2": 2.35, "asymmetry": 0.26, "isotope": "133Cs", "quadrupole_coupling_size_MHz": 0.195, "highest_NQR_line_MHz": 0.042}, "Tc": {"Vzz_1e21_V_per_m2": 9.88, "asymmetry": 0.03, "isotope": "99Tc", "quadrupole_coupling_size_MHz": 30.8, "highest_NQR_line_MHz": 5.14}, "H": {"Vzz_1e21_V_per_m2": 0.93, "asymmetry": 0.14, "isotope": "2H", "quadrupole_coupling_size_MHz": 0.065, "highest_NQR_line_MHz": 0.051}, "Cl1": {"Vzz_1e21_V_per_m2": -18.9, "asymmetry": 0.73, "Vzz_axis": "along b", "isotope": "35Cl", "quadrupole_coupling_size_MHz": 37.4, "highest_NQR_line_MHz": 20.3}, "Cl2": {"Vzz_1e21_V_per_m2": 12.8, "asymmetry": 0.92, "Vzz_axis": "at 71° to the line to its nearest atom, an H", "isotope": "35Cl", "quadrupole_coupling_size_MHz": 25.4, "highest_NQR_line_MHz": 14.4}, "Cl3": {"Vzz_1e21_V_per_m2": 14.8, "asymmetry": 0.29, "Vzz_axis": "towards a neighbouring Tc", "isotope": "35Cl", "quadrupole_coupling_size_MHz": 29.2, "highest_NQR_line_MHz": 14.8}, "Cl4": {"Vzz_1e21_V_per_m2": 14.5, "asymmetry": 0.24, "Vzz_axis": "towards a neighbouring Tc", "isotope": "35Cl", "quadrupole_coupling_size_MHz": 28.7, "highest_NQR_line_MHz": 14.5}}}, "ground_state": {"method": "r²SCAN+rVV10", "program": "dft", "energy_above_hull_meV_per_atom": 49, "magnetic_order": "antiferromagnetic"}, "notes_on_the_results": {"notes": ["By Löwdin's projections, Cl1's p orbital along the axis of Vzz holds 1.96 electrons, and the two across it 1.63 each on average; Cl3's p orbital along the axis of Vzz holds 1.63 electrons, and the two across it 1.88 each on average; Cl4's p orbital along the axis of Vzz holds 1.64 electrons, and the two across it 1.87 each on average. These counts move charge from anions to cations, so they compare only between sites with like neighbours, and to about 0.03 electron. In our tests such counts followed large changes of a gradient, but not always those of about 10%.", "Where the asymmetry is near 1, Vzz's sign and axis say little.", "The remaining notes are on the crystal's structure and ground state.", "The crystal's relaxation began in space group P1 with 9 atoms in the primitive cell, and ended within 0.03 Å of the higher symmetry of space group Cm."]}, "run_times": {"this_property": ["r²SCAN+rVV10 single point with electric field gradients (18 atoms, 75 k-points, spin-polarised): 73 s on 16 vCPUs (Intel Xeon).", "r²SCAN+rVV10 single point (18 atoms, 75 k-points, spin-polarised): 95 s on 16 vCPUs (Intel Xeon).", "Together these used 45 vCPU-minutes."]}}